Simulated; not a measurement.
{"formula": "Na5Co2S4Br", "space_group": "I4mm", "property": "Bader charges", "method": {"name": "r²SCAN, with Bader's analysis of the density", "program": "our DFT code", "known_error": "In our tests on over 100 crystals, our DFT code's and VASP's mean charges of an element differed by 0.01 e in the median, and by about 0.3 e at most, in perchlorates, where our DFT code's match a calculation with all the electrons."}, "notes": ["A Bader charge is not an oxidation state: in a salt it's usually smaller, and in an alloy it also counts how the atoms share the space.", "Our own script averages the atoms' charges, and gives any maximum of the density on a bond between two like atoms of a non-metal or metalloid to those atoms.", "The remaining notes are on the crystal's structure and ground state.", "r²SCAN can choose the wrong magnetic order, or give one to a crystal that really has none."], "caution": "The crystal's structure or ground state is in some doubt; see the notes after the results.", "structure": {"cell": {"a": 9.079, "c": 6.223}, "sites": [["Na", "2a", 0, 0, 0], ["Na", "8c", 0.2156, 0.2156, 0.3616], ["Co", "4b", 0, 0.5, 0.3076], ["S", "8d", 0.3113, 0, 0.0577], ["Br", "2a", 0, 0, 0.5333]], "relaxed_in": "r²SCAN", "starting_structure": "a calculated one from the Open Quantum Materials Database"}, "values": {"mean_charges_e": {"Na": 0.86, "Co": 0.85, "S": -1.28, "Br": -0.89}, "mean_basin_volumes_Å3": {"Na": 9.8, "Co": 13.6, "S": 33.5, "Br": 46.3}}, "ground_state": {"method": "r²SCAN", "program": "our DFT code", "energy_above_hull_meV_per_atom": 0, "magnetic_order": "antiferromagnetic"}, "notes_on_the_results": {"notes": ["The remaining notes are on the crystal's structure and ground state.", "Without a U, the gap in r²SCAN of a compound with moments on an open d shell can be several times too narrow."]}, "run_times": {"this_property": ["Our DFT code, r²SCAN single point with Bader charges (12 atoms, 160 k-points, spin-polarised): 36 s on 16 vCPUs (AMD EPYC)."]}}